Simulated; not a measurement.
{"formula": "Zn3(PO4)2·H2O", "space_group": "P2_1/c", "property": "refractive index and optical absorption", "method": {"name": "r²SCAN by independent particles, moved to HSE06's gap, without excitons, local fields, phonons or spin–orbit coupling", "program": "dft", "known_error": "In our tests on 54 crystals with direct gaps over 1.2 eV, it missed the refractive index measured below the gap by 3% on average, while Abbe numbers were about a quarter too high, and absorption near the edge was often only half the measured."}, "notes": ["The remaining notes are on the crystal's structure and ground state.", "The gap in r²SCAN is typically 20 to 30% too narrow, by our tests."], "values": {"refractive_index_at_long_wavelengths": 1.63, "electronic_permittivity": 2.66, "refractive_index_at_589_nm": 1.64, "refractive_index_at_589_nm_by_polarisation": {"along b": 1.64, "perpendicular to the ab plane": 1.64, "along a": 1.65}, "birefringence_at_long_wavelengths": 0.014, "birefringence_at_589_nm": 0.014, "abbe_number": 71, "onset_of_direct_absorption_at_1_per_μm_eV": 6.63, "onset_above_band_gap_eV": 1.07, "onset_of_direct_absorption_at_10_per_μm_eV": 7.35, "direct_absorption_at_589_nm_per_μm": 0, "efficiency_of_an_ideal_solar_cell_0.5_μm_thick_by_direct_absorption_percent": 0.0}, "structure": {"cell": {"a": 8.703, "b": 4.872, "c": 16.692, "beta": 94.96}, "sites": [["Zn", "4e", 0.0652, 0.2028, 0.3464], ["Zn", "4e", 0.1711, 0.2016, 0.5558], ["Zn", "4e", 0.4195, 0.0083, 0.8194], ["H", "4e", 0.4181, 0.715, 0.0662], ["H", "4e", 0.4311, 0.0468, 0.4071], ["P", "4e", 0.1834, 0.7072, 0.4444], ["P", "4e", 0.2632, 0.0075, 0.2172], ["O", "4e", 0.0365, 0.6475, 0.9031], ["O", "4e", 0.1157, 0.66, 0.7096], ["O", "4e", 0.1378, 0.1011, 0.9515], ["O", "4e", 0.2192, 0.6747, 0.0289], ["O", "4e", 0.242, 0.2322, 0.2826], ["O", "4e", 0.3046, 0.1545, 0.1403], ["O", "4e", 0.316, 0.7445, 0.3929], ["O", "4e", 0.4062, 0.6713, 0.7418], ["O", "4e", 0.4718, 0.232, 0.4174]], "relaxed_in": "r²SCAN", "starting_structure": "a calculated one from the Materials Project"}, "ground_state": {"method": "r²SCAN", "program": "dft", "energy_above_hull_meV_per_atom": 0, "magnetic_order": "none"}, "notes_on_the_results": {"notes": ["Every transition is moved up by 1.42 eV, which makes the least direct gap 5.56 eV, as in HSE06. That is also its band gap.", "The transition across r²SCAN's least direct gap, at Γ, is forbidden or nearly so: its Kane energy 2|p|²/m is under 0.01 eV. The first transition at that point whose mean Kane energy is 1 eV or more lies 1.36 eV higher.", "Direct absorption that is under 1 per μm, but can still matter in a thick piece, begins at the least direct gap of 5.56 eV.", "The polarisations' onsets lie close together: their spread, from where one reaches 1 per μm to where all do, is 0.07 eV.", "The onsets share the error of HSE06's gap. In our tests on crystals other than halides to which it gave 4 to 6 eV, HSE06 missed 14 measured band gaps by 0.4 eV on average, nearly always too narrow, and 28 edges of absorption by as much, either way."]}, "run_times": {"this_property": ["HSE06 single point with band energies (64 atoms, 8 k-points, bands at 4 k-points): 56 s on 16 vCPUs (AMD EPYC).", "r²SCAN single point with independent-particle optics (64 atoms, 24 k-points, 368 bands, k·p interpolation between the k-points): 79 s on 16 vCPUs (AMD EPYC).", "r²SCAN single point with independent-particle optics (64 atoms, 24 k-points, 1 k-point for the optics, 100 empty bands): 48 s on 16 vCPUs (AMD EPYC).", "Together these used 49 vCPU-minutes."]}}